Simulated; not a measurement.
{"formula": "Sr2CeNpAs4", "space_group": "P2/m", "property": "electric field gradients and quadrupole couplings", "method": {"name": "r²SCAN+rVV10", "program": "dft", "known_error": "In our tests on 74 crystals, none a known magnet or with a U, 83 quadrupole couplings lay typically 10% from the measured ones, but small ones can be far off, and in four salts with nearly degenerate d orbitals Fe's Mössbauer splittings were mostly 1.6 to 3 times too large."}, "notes": ["The gradients are for atoms at rest. Vzz is the tensor's principal value of largest size. A coupling is the size of eQVzz/h, for the isotope's tabulated quadrupole moment Q (Stone, IAEA, INDC(NDS)-0833, 2021). A site's number counts its element's sites in the structure's order.", "Spin–orbit coupling is left out, which can move the gradients at and beside Ce and Np. In our tests it moved some heavy elements' by next to nothing, and Bi's in Bi₂Se₃ by over half.", "The gradients are those of the magnetic state, whose order, uneven filling of the orbitals or slight distortion can give a site a gradient or an asymmetry that the structure's symmetry forbids. Where it makes a site's atoms differ, the largest is given. An NQR line leaves out the hyperfine field of that order, which would split it.", "The remaining notes are on the crystal's structure and ground state.", "r²SCAN leaves the 4f electron of trivalent Ce at the Fermi level, which can make an insulator a metal. A partly filled 4f shell has several states in r²SCAN, and a calculation can end in one that is up to 0.1 eV per atom above the lowest.", "A partly filled 5f shell has several states in r²SCAN, and a calculation can end in one that is up to 0.1 eV per atom above the lowest, with another gap and another ranking of the magnetic orders.", "The ground state's moments on neptunium are the spins alone, without the orbital moments that spin–orbit coupling brings. The real moments on neptunium, and their order, may be quite different, or they may vanish.", "r²SCAN+rVV10 can choose the wrong magnetic order, or give one to a crystal that really has none."], "caution": "The crystal's structure or ground state is in some doubt; see the notes after the results.", "values": {"sites": {"Sr1": {"Vzz_1e21_V_per_m2": -1.75, "asymmetry": 0.1, "isotope": "87Sr", "quadrupole_coupling_size_MHz": 12.9, "highest_NQR_line_MHz": 2.15}, "Sr2": {"Vzz_1e21_V_per_m2": -1.88, "asymmetry": 0.01, "isotope": "87Sr", "quadrupole_coupling_size_MHz": 13.8, "highest_NQR_line_MHz": 2.31}, "Ce": {"Vzz_1e21_V_per_m2": null}, "Np": {"Vzz_1e21_V_per_m2": null}, "As1": {"Vzz_1e21_V_per_m2": 1.63, "asymmetry": 0.05, "Vzz_axis": "at 62° to its shortest bond (to Np)", "isotope": "75As", "quadrupole_coupling_size_MHz": 12.3, "highest_NQR_line_MHz": 6.14}, "As2": {"Vzz_1e21_V_per_m2": 1.52, "asymmetry": 0.04, "Vzz_axis": "at 62° to its shortest bond (to Np)", "isotope": "75As", "quadrupole_coupling_size_MHz": 11.4, "highest_NQR_line_MHz": 5.73}}}, "structure": {"cell": {"a": 7.427, "b": 4.286, "c": 7.477, "beta": 109.3}, "sites": [["Sr", "1a", 0, 0, 0], ["Sr", "1e", 0.5, 0.5, 0], ["Ce", "1f", 0, 0.5, 0.5], ["Np", "1g", 0.5, 0, 0.5], ["As", "2m", 0.2423, 0, 0.7196], ["As", "2n", 0.2625, 0.5, 0.2811]], "relaxed_in": "r²SCAN+rVV10", "starting_structure": "a calculated one from the Alexandria database"}, "ground_state": {"method": "r²SCAN+rVV10", "program": "dft", "energy_above_hull_meV_per_atom": 2, "magnetic_order": "antiferromagnetic"}, "notes_on_the_results": {"notes": ["In 10²¹ V/m², Vzz comes out as +4.96 (asymmetry 0.08) at Ce and +13.0 (asymmetry 0.07) at Np. That isn't given as a value, since the f shell may be partly filled, and this calculation can't be relied on for which of its orbitals are filled.", "By Löwdin's projections, As1's p orbital along the axis of Vzz holds 1.28 electrons, and the two across it 1.29 each on average; As2's p orbital along the axis of Vzz holds 1.28 electrons, and the two across it 1.29 each on average. These counts move charge from anions to cations, so they compare only between sites with like neighbours, and to about 0.03 electron. In our tests an imbalance of under 0.2 electron followed the gradient poorly.", "The remaining notes are on the crystal's structure and ground state.", "At its size, the gap in r²SCAN+rVV10 is typically 20 to 40% too narrow, by our tests, and can be under half the real one.", "Its Ce comes out tetravalent, with no moment, which is doubtful in a compound without N, O, F or Cl: in our tests Ce was trivalent in all 30 such compounds that had a gap and a measured structure, though most of their formulas ask for that. So the real crystal, if it exists, may have moments on Ce, and then a narrower gap or none, whatever the method's usual error."]}, "run_times": {"this_property": ["r²SCAN+rVV10 single point with electric field gradients (16 atoms, 100 k-points, spin-polarised): 63 s on 16 vCPUs (AMD EPYC).", "r²SCAN+rVV10 single point (16 atoms, 100 k-points, spin-polarised): 2.5 min on 16 vCPUs (Intel Xeon).", "Together these used 57 vCPU-minutes."]}}